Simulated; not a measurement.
{"formula": "Th2S3", "space_group": "Pnma", "property": "relaxed structure and ground state", "method": {"name": "BEEF-vdW", "program": "VASP 6.6.1", "in_general": "The crystal is relaxed with density functional theory in VASP, a plane-wave PAW code, using BEEF-vdW, a nonlocal van der Waals functional that was trained on molecules, solids and surfaces, with spin. DFT starts from a learned potential's guess (PET-MAD or PET-OMat) where that lies near the starting structure, and from the starting structure too where the guess goes far. A few collinear magnetic orders are tried wherever a moment survives, and the relaxation keeps the starting symmetry unless such an order lowers it. All this is at 0 K, for perfectly ordered crystals, without zero-point energy, spin–orbit coupling or a Hubbard U. VASP gives the energies, forces and stresses, and our own optimiser moves the atoms and the cell, with the stress corrected for the finite cutoff."}, "notes": ["Thorium has no stable isotope, so this crystal is radioactive."], "structure": {"cell": {"a": 10.918, "b": 3.942, "c": 10.988}, "sites": [["Th", "4c", 0.0174, 0.25, 0.183], ["Th", "4c", 0.1953, 0.25, 0.5136], ["S", "4c", 0.1249, 0.25, 0.9438], ["S", "4c", 0.28, 0.25, 0.2019], ["S", "4c", 0.4474, 0.25, 0.8756]], "relaxed_in": "BEEF-vdW", "starting_structure": "a calculated one from the Materials Project", "before_relaxation": {"space_group": "Pnma", "cell": {"a": 10.877, "b": 3.933, "c": 10.972}, "sites": [["Th", "4c", 0.0184, 0.25, 0.1841], ["Th", "4c", 0.1953, 0.25, 0.5145], ["S", "4c", 0.1241, 0.25, 0.9446], ["S", "4c", 0.2811, 0.25, 0.2023], ["S", "4c", 0.4469, 0.25, 0.8764]]}}, "values": {"volume_Å3_per_atom": 23.64, "density_g_per_cm3": 7.87, "formation_energy_eV_per_atom": -1.99, "band_gap_eV": 0.0, "magnetic_order": "none"}, "notes_on_the_results": {"notes": ["Relaxed Th₂S₃: space group Pnma, 20 atoms in the primitive cell, 23.64 Å³ per atom, 7.87 g/cm³", "Neighbours: Th1 has 7 S (2 at 2.87, 3 at 2.88 and 2 at 2.92 Å) and 2 Th at 3.94 Å. Th2 has 8 S (7 at 2.87 to 2.97 and 1 at 3.55 Å). S1 has 5 Th (2 at 2.87, 1 at 2.88 and 2 at 2.89 Å). S2 has 5 Th (2 at 2.87, 2 at 2.88 and 1 at 3.55 Å). S3 has 5 Th (2 at 2.92, 2 at 2.93 and 1 at 2.97 Å).", "Formation energy: −1.990 eV per atom, from fcc Th (space group Fm-3m) and orthorhombic S₈ (space group Fddd).", "Magnetism: no moments. No lower state came from starting with parallel spins. The first, coarse run had moments, which died in the relaxation.", "Band gap (BEEF-vdW): none, so it is a metal. The density of states at the Fermi level, averaged over about 0.1 eV, is 0.69 per eV per atom."]}, "run_times": {"this_calculation": ["VASP, BEEF-vdW single point, 4 runs (20 atoms): from 2.1 min (12 k-points, spin-polarised, light settings) to 6.5 min (48 k-points, spin-polarised, light settings) on 32 vCPUs, summing to 16 min.", "The learned potential PET-OMat, finite-difference Hessian to precondition DFT's relaxation, 2 runs (20 atoms): 10 to 11 s each on 4 vCPUs (Intel Xeon).", "VASP, BEEF-vdW relaxation, 2 runs (20 atoms, 40 k-points, spin-polarised): 14 min (5 steps) and 17 min (6 steps) on 32 vCPUs.", "VASP, BEEF-vdW single point with band energies (20 atoms, 90 k-points, bands at 65 k-points): 5.9 min on 32 vCPUs (Intel Xeon).", "Together these used 28 vCPU-hours."]}}